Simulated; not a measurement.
{"formula": "SrAg2SiSe4", "space_group": "I222", "property": "Seebeck coefficient against doping and temperature", "of": {"carriers": "electrons"}, "method": {"name": "Boltzmann equation at a constant relaxation time, on r²SCAN's bands with spin–orbit coupling and without rVV10", "program": "The DFT code and BoltzTraP2 26.3.1", "known_error": "In our tests on 18 doped crystals with gaps under 1 eV in r²SCAN, it missed 76 measured coefficients by 24 μV/K in the median, and nine in ten by under 100."}, "notes": ["BoltzTraP2 interpolated the bands from 175 k-points that symmetry leaves distinct, and misses further points near the edges by about 1 meV.", "The undoped values hang on the gap, and the coefficient above all on the assumption that electrons and holes have the same relaxation time. At 300 and 600 K they hold only for a perfect crystal, since a real one's defects can outnumber so few carriers. At 300 K the coefficient can be tens of μV/K off, since the sums count no state over 18 kT from the Fermi level.", "Each mass is that of one parabolic band with as many electrons and the same conductivity or Seebeck coefficient. Those are of the electrons alone, and count the undoped crystal's own among them.", "The values without an axis are for grains of all orientations side by side.", "While one sign of carrier conducts, the coefficient depends on how the relaxation time changes with energy, and not on its length. The second set of values has scattering in proportion to the density of states, which in doped crystals missed measurements by more, nearly always falling short, and sometimes had the wrong sign.", "Doping only moves the Fermi level in the static crystal's bands, which is crude at 10²¹ per cm³. Phonon drag and polarons are left out, and whether the crystal can be so doped or so heated isn't calculated.", "The remaining notes are on the crystal's structure and ground state.", "r²SCAN+rVV10 puts Cu's and Ag's filled d levels too high, so such a compound's gap is typically 0.6 to 1.1 eV too narrow, and can close."], "caution": "Some of these results are doubtful; see the notes after them.", "values": {"net_doping_per_cm3": [1e+18, 1e+19, 1e+20, 1e+21], "seebeck_coefficient_microvolt_per_K": {"300 K": [-310, -134, -38, null], "600 K": [-399, -214, -82, null], "900 K": [-268, -273, -130, null]}, "seebeck_coefficient_with_scattering_by_density_of_states_microvolt_per_K": {"300 K": [-259, -94, -8, null], "600 K": [-344, -160, -19, null], "900 K": [-278, -203, -43, null]}, "seebeck_coefficient_by_axis_microvolt_per_K": {"a": {"300 K": [-311, -135, -39, null], "600 K": [-401, -216, -81, null], "900 K": [-286, -274, -128, null]}, "b": {"300 K": [-309, -133, -36, null], "600 K": [-396, -211, -78, null], "900 K": [-229, -267, -124, null]}, "c": {"300 K": [-309, -133, -39, null], "600 K": [-398, -213, -89, null], "900 K": [-283, -278, -144, null]}}, "conductivity_over_relaxation_time_1e18_per_ohm_m_s": {"300 K": [0.12, 1.2, 9.5, null], "600 K": [0.11, 1.1, 9.1, null], "900 K": [0.17, 1.0, 8.1, null]}, "conductivity_over_relaxation_time_by_axis_1e18_per_ohm_m_s": {"a": {"300 K": [0.18, 1.8, 15, null], "600 K": [0.17, 1.7, 14, null], "900 K": [0.26, 1.5, 13, null]}, "b": {"300 K": [0.11, 1.1, 8.1, null], "600 K": [0.1, 0.98, 7.7, null], "900 K": [0.16, 0.88, 6.9, null]}, "c": {"300 K": [0.071, 0.68, 5.3, null], "600 K": [0.066, 0.64, 5.2, null], "900 K": [0.098, 0.58, 4.9, null]}}, "undoped_seebeck_coefficient_microvolt_per_K": {"300 K": -205, "600 K": -106, "900 K": -69}, "undoped_seebeck_coefficient_with_scattering_by_density_of_states_microvolt_per_K": {"300 K": -486, "600 K": -260, "900 K": -170}, "undoped_seebeck_coefficient_by_axis_microvolt_per_K": {"a": {"300 K": -256, "600 K": -143, "900 K": -101}, "b": {"300 K": -103, "600 K": -37, "900 K": -8}, "c": {"300 K": -248, "600 K": -129, "900 K": -92}}, "undoped_conductivity_over_relaxation_time_1e18_per_ohm_m_s": {"300 K": 2.5e-05, "600 K": 0.013, "900 K": 0.13}, "undoped_conductivity_over_relaxation_time_by_axis_1e18_per_ohm_m_s": {"a": {"300 K": 3.7e-05, "600 K": 0.019, "900 K": 0.19}, "b": {"300 K": 2.5e-05, "600 K": 0.012, "900 K": 0.13}, "c": {"300 K": 1.4e-05, "600 K": 0.0072, "900 K": 0.073}}, "undoped_carriers_of_each_sign_per_cm3": {"300 K": 130000000000000.0, "600 K": 6.8e+16, "900 K": 7.5e+17}, "fermi_level_above_the_conduction_band_bottom_eV": {"300 K": [-0.02, 0.06, 0.28, null], "600 K": [-0.11, 0.02, 0.26, null], "900 K": [-0.2, -0.03, 0.23, null]}, "conductivity_mass_in_electron_masses": {"300 K": [0.23, 0.24, 0.3, null], "600 K": [0.25, 0.26, 0.31, null], "900 K": [0.28, 0.28, 0.35, null]}, "seebeck_mass_in_electron_masses": {"300 K": [0.24, 0.24, 0.27, null], "600 K": [0.25, 0.25, 0.31, null], "900 K": [0.28, 0.28, 0.36, null]}, "highest_power_factor_over_relaxation_time_1e10_W_per_m_K2_s": {"300 K": 2.2, "600 K": 11, "900 K": 23}, "doping_at_that_power_factor_per_cm3": {"300 K": 4e+20, "600 K": 5e+20, "900 K": 7e+20}, "seebeck_coefficient_at_that_power_factor_microvolt_per_K": {"300 K": -29, "600 K": -65, "900 K": -89}, "with_a_coefficient_of_at_least_100_microvolt_per_K": {"highest_power_factor_over_relaxation_time_1e10_W_per_m_K2_s": {"300 K": 2.1, "600 K": 6.0, "900 K": 19}, "doping_at_that_power_factor_per_cm3": {"300 K": 1e+19, "600 K": 4e+19, "900 K": 3e+20}, "seebeck_coefficient_at_that_power_factor_microvolt_per_K": {"300 K": -134, "600 K": -123, "900 K": -100}}, "gap_of_these_bands_eV": 0.54}, "structure": {"cell": {"a": 7.057, "b": 7.105, "c": 7.842}, "sites": [["Ag", "4i", 0, 0, 0.3091], ["Sr", "2b", 0.5, 0, 0], ["Si", "2d", 0, 0.5, 0], ["Se", "8k", 0.1868, 0.3097, 0.1624]], "relaxed_in": "r²SCAN+rVV10", "starting_structure": "a calculated one, made by putting other elements into a structure from the Materials Project or the Crystallography Open Database and relaxing it with the learned potential PET-OMat"}, "ground_state": {"method": "r²SCAN+rVV10", "program": "dft", "energy_above_hull_meV_per_atom": 0, "magnetic_order": "none"}, "notes_on_the_results": {"notes": ["The undoped crystal's own electrons and holes change the coefficient by 10 μV/K or more up to 10¹⁸ per cm³ at 900 K, and the second set's often at heavier doping and lower temperature too. Those values hang on the gap, and on giving electrons and holes the same relaxation time. r²SCAN usually makes a gap too narrow. HSE06 gives these bands a gap of 0.97 eV.", "The bands have a gap of 0.54 eV, against a gap of 0.54 eV without spin–orbit coupling.", "Within 0.3 eV of their bottom, the conduction bands have minima at Γ (one valley).", "A null Seebeck coefficient at one doping is where the Fermi level would lie over 0.5 eV beyond the gap, which wasn't calculated.", "The highest power factor is sought among the dopings of 10¹⁷ to 10²¹ per cm³ that give the coefficient the carriers' own sign, and leave the Fermi level within 0.5 eV of the gap. At 300, 600 and 900 K it is still rising at one of those limits. At 300, 600 and 900 K its coefficient is under 100 μV/K in size, so the carriers' own conduction of heat would leave a poor thermoelectric."]}, "run_times": {"this_property": ["r²SCAN single point, 2 runs (8 atoms): 8 s (4×4×4 k-mesh) and 16 s (192 k-points) on 4 vCPUs (AMD EPYC).", "r²SCAN single point with band energies, 2 runs (8 atoms, 108 k-points): 11 s (bands at 8 k-points) and 35 s (bands at 102 k-points) on 4 vCPUs (AMD EPYC).", "r²SCAN+SOC single point with band energies, 4 runs (8 atoms, 108 k-points): from 20 s (bands at 25 k-points) to 34 s (bands at 82 k-points) on 16 vCPUs (Intel Xeon), summing to 1.8 min.", "BoltzTraP2, band interpolation and Boltzmann transport (8 atoms, 6 bands, 175 irreducible k-points): 7 s on 4 vCPUs (AMD EPYC).", "BoltzTraP2, band interpolation and search for valleys (8 atoms, 6 bands, 175 irreducible k-points): 6 s on 4 vCPUs (AMD EPYC).", "Together these used 34 vCPU-minutes."]}}